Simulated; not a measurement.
{"formula": "Y2Pd3Au2", "space_group": "C2/m", "property": "orbital make-up of the electronic states", "method": {"name": "r²SCAN, with Löwdin's projections of the states", "program": "our DFT code", "known_error": "In our tests on 61 crystals, our DFT code and VASP agreed within 0.05 eV on a centre and 1 point on a share nine times in ten, but another choice of orbitals often changes a share by 10 to 60% of itself, and typically moves a centre by 0.1 eV, or by 0.3 for an early metal's d and 0.7 for a metal's p."}, "notes": ["Our DFT code projects the states on free atoms' orbitals, made orthogonal by Löwdin's method, and our own script averages over energy, so counts and shares are approximate.", "A shell's centre is the mean energy of the middle 80% of its filled states, over all its element's atoms, and its marks are the means around their 10% and 90% points. Its count includes its share of the bonds, so a formally empty shell has one too.", "Energies are from the Fermi level, and states are counted down to −12 eV, or −17 for Y 4d. A shell may have gaps between its marks, so its centre is a mean and needn't be a level. Weight in a distant band can pull a mark far out, and the centre too.", "Densities of states are of both spins, and are converged to about 5%, except beside narrow peaks and in dips. Those at the Fermi level are averaged over about 0.1 eV, so beside a steep edge they take in its tail.", "The rest of the states lies in shells that aren't named, such as most elements' outer s, or in no orbital, as between the atoms. Most metals' empty p shells aren't projected on, so their neighbours' counts and shares take in part of that weight.", "The d shell of Y is wide enough to take in part of the neighbours' states, so its weight in the filled states and at the Fermi level can be too high.", "These states are calculated without spin–orbit coupling, which would split Au 5d."], "structure": {"cell": {"a": 9.583, "b": 4.028, "c": 6.841, "beta": 95.52}, "sites": [["Y", "4i", 0.4176, 0, 0.2598], ["Pd", "2a", 0, 0, 0], ["Pd", "4i", 0.2906, 0, 0.8657], ["Au", "4i", 0.1371, 0, 0.4152]], "relaxed_in": "r²SCAN", "starting_structure": "a calculated one from the Alexandria database"}, "values": {"filled_shells": {"Y 4d": {"electrons_per_atom": 2.1, "centre_eV": -2.77, "lower_mark_eV": -5.4, "upper_mark_eV": -0.3}, "Pd 4d": {"electrons_per_atom": 9.4, "centre_eV": -2.73, "lower_mark_eV": -4.3, "upper_mark_eV": -1.4}, "Au 5d": {"electrons_per_atom": 9.6, "centre_eV": -4.62, "lower_mark_eV": -5.5, "upper_mark_eV": -3.0}}, "states_at_the_fermi_level_per_eV_per_atom": 0.34, "mean_states_per_eV_per_atom_in_ranges_from_the_fermi_level": {"−1.5 to 0 eV": 0.6, "−0.3 to 0 eV": 0.38, "0 to 0.3 eV": 0.32, "0 to 1.5 eV": 0.32}, "shares_at_the_fermi_level_percent": {"Y 4d": 47, "Pd 4d": 13, "Au 5d": 3, "the rest": 37}, "states_at_the_fermi_level_per_eV_per_atom_of_its_element": {"Y 4d": 0.56, "Pd 4d": 0.099, "Au 5d": 0.034}}, "ground_state": {"method": "r²SCAN", "program": "our DFT code", "energy_above_hull_meV_per_atom": 55, "magnetic_order": "none"}, "notes_on_the_results": {"notes": ["Within 1.5 eV of the Fermi level the density of states, per eV and atom and averaged over about 0.1 eV, is highest (1.15) at the lower end of that range. Within 1.5 eV of the Fermi level it is lowest (0.24) at +0.65 eV."]}, "run_times": {"this_property": ["Our DFT code, r²SCAN single point with density of states (7 atoms, 500 k-points, 3,240-point k-mesh for the density of states): 40 s on 16 vCPUs (AMD EPYC)."]}}